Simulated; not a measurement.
{"formula": "Ru2HfSn", "space_group": "P4/mmm", "property": "Bader charges", "method": {"name": "r²SCAN, with Bader's analysis of the density", "program": "our DFT code", "known_error": "In our tests on over 100 crystals, our DFT code's and VASP's mean charges of an element differed by 0.01 e in the median, and by about 0.3 e at most, in perchlorates, where our DFT code's match a calculation with all the electrons."}, "notes": ["A Bader charge is not an oxidation state: in a salt it's usually smaller, and in an alloy it also counts how the atoms share the space.", "Our own script averages the atoms' charges, and gives any maximum of the density on a bond between two like atoms of a non-metal or metalloid to those atoms.", "Electrons between the atoms, as in an electride, count as an atom's unless the density has a maximum there.", "The values leave out spin–orbit coupling."], "structure": {"cell": {"a": 4.474, "c": 3.284}, "sites": [["Ru", "2e", 0, 0.5, 0.5], ["Hf", "1a", 0, 0, 0], ["Sn", "1c", 0.5, 0.5, 0]], "relaxed_in": "r²SCAN", "starting_structure": "a calculated one from the Open Quantum Materials Database"}, "values": {"mean_charges_e": {"Ru": -1.03, "Hf": 1.65, "Sn": 0.41}, "mean_basin_volumes_Å3": {"Ru": 18.6, "Hf": 12.4, "Sn": 16.2}}, "ground_state": {"method": "r²SCAN", "program": "our DFT code", "energy_above_hull_meV_per_atom": 67, "magnetic_order": "none"}, "notes_on_the_results": {"notes": ["The remaining notes are on the crystal's structure and ground state.", "The crystal lies 67 meV per atom above another structure of this formula, one from the Materials Project in space group Fm-3m."]}, "run_times": {"this_property": ["Our DFT code, r²SCAN single point with Bader charges (4 atoms, 3,146 k-points): 23 s on 4 vCPUs (AMD EPYC)."]}}